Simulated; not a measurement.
{"formula": "HgAu2F8", "space_group": "P4/mcc", "property": "infrared spectrum", "method": {"name": "r²SCAN, from the harmonic vibrations at Γ and the Born charges", "program": "dft", "known_error": "In our tests of r²SCAN on 200 measured infrared and Raman lines of 41 crystals, half of the frequencies were within 1.6% and nine in ten within 7%, soft ones worst, but no intensity was compared with a measurement."}, "notes": ["By symmetry, the optical modes are 3A1g + 3B1g + 3B2g + 7Eg, seen in Raman spectra alone; 4A2u + 10Eu, seen in infrared spectra alone; and 4A1u + 4A2g + 4B1u + 4B2u, seen in neither.", "Only a few kinds of bond are examined in naming a mode's motion, so it may also stretch others.", "The lines are at their harmonic, transverse frequencies. Stability away from Γ wasn't calculated. Intensities are areas, averaged over directions and for a mole of the formula as it's written. A relative one has the largest as 100, and is null where symmetry forbids the line. Brackets give the direction of the field that is absorbed. Only the main shares of the kinetic energy are given.", "The values leave out spin–orbit coupling.", "The remaining notes are on the crystal's structure and ground state.", "In our tests on compounds of Rh, Ir, Pd, Pt or Au with oxygen or a halogen, the gap in r²SCAN was typically 30 to 50% narrower than HSE06's, which may itself be too wide.", "With spin–orbit coupling a gap in r²SCAN is usually too narrow, so it needn't be nearer the real one than the gap without."], "caution": "Some of these results are doubtful; see the notes after them.", "structure": {"cell": {"a": 5.786, "c": 10.452}, "sites": [["Hg", "2a", 0, 0, 0.25], ["Au", "4e", 0, 0.5, 0], ["F", "16n", 0.152, 0.3131, 0.1286]], "relaxed_in": "r²SCAN", "starting_structure": "a measured one from the Crystallography Open Database"}, "values": {"infrared_active_lines": 14, "strongest_line_cm-1": 566, "its_intensity_km_per_mol": 748, "total_intensity_km_per_mol": 2103, "highest_polar_longitudinal_frequency_cm-1": 625, "lines": [{"frequency_cm-1": 39, "symmetry": "Eg", "relative_intensity": null, "raman_active": true, "kinetic_energy": "F 52%, Hg 48%"}, {"frequency_cm-1": 46, "symmetry": "B1u", "relative_intensity": null, "raman_active": false, "kinetic_energy": "Au 72%, F 28%", "motion": "shifts AuF₄ groups"}, {"frequency_cm-1": 46, "symmetry": "Eu (⊥ c)", "relative_intensity": 0, "raman_active": false, "kinetic_energy": "Au 77%, F 22%", "motion": "shifts AuF₄ groups"}, {"frequency_cm-1": 54, "symmetry": "B2u", "relative_intensity": null, "raman_active": false, "kinetic_energy": "Au 71%, F 29%", "motion": "shifts AuF₄ groups"}, {"frequency_cm-1": 70, "symmetry": "Eu (⊥ c)", "relative_intensity": 2, "raman_active": false, "kinetic_energy": "Au 62%, Hg 25%", "motion": "shifts AuF₄ groups"}, {"frequency_cm-1": 76, "symmetry": "A1u", "relative_intensity": null, "raman_active": false, "kinetic_energy": "Au 74%, F 26%", "motion": "shifts AuF₄ groups"}, {"frequency_cm-1": 79, "symmetry": "Eg", "relative_intensity": null, "raman_active": true, "kinetic_energy": "F 92%", "motion": "turns AuF₄ groups"}, {"frequency_cm-1": 87, "symmetry": "A2g", "relative_intensity": null, "raman_active": false, "kinetic_energy": "Hg 87%"}, {"frequency_cm-1": 88, "symmetry": "Eu (⊥ c)", "relative_intensity": 3, "raman_active": false, "kinetic_energy": "Au 81%, F 18%", "motion": "shifts AuF₄ groups"}, {"frequency_cm-1": 94, "symmetry": "A2u (∥ c)", "relative_intensity": 8, "raman_active": false, "kinetic_energy": "Hg 70%, Au 18%"}, {"frequency_cm-1": 98, "symmetry": "Eg", "relative_intensity": null, "raman_active": true, "kinetic_energy": "F 74%, Hg 26%", "motion": "turns AuF₄ groups"}, {"frequency_cm-1": 120, "symmetry": "Eu (⊥ c)", "relative_intensity": 4, "raman_active": false, "kinetic_energy": "Au 49%, Hg 44%"}, {"frequency_cm-1": 147, "symmetry": "B2g", "relative_intensity": null, "raman_active": true, "kinetic_energy": "F 100%", "motion": "turns AuF₄ groups"}, {"frequency_cm-1": 150, "symmetry": "B1g", "relative_intensity": null, "raman_active": true, "kinetic_energy": "F 100%", "motion": "turns AuF₄ groups"}, {"frequency_cm-1": 162, "symmetry": "Eg", "relative_intensity": null, "raman_active": true, "kinetic_energy": "F 99%", "motion": "turns AuF₄ groups"}, {"frequency_cm-1": 203, "symmetry": "A2g", "relative_intensity": null, "raman_active": false, "kinetic_energy": "F 100%", "motion": "bends AuF₄ groups"}, {"frequency_cm-1": 204, "symmetry": "Eg", "relative_intensity": null, "raman_active": true, "kinetic_energy": "F 83%, Hg 17%", "motion": "turns AuF₄ groups"}, {"frequency_cm-1": 212, "symmetry": "B2g", "relative_intensity": null, "raman_active": true, "kinetic_energy": "F 100%", "motion": "bends AuF₄ groups"}, {"frequency_cm-1": 214, "symmetry": "A1g", "relative_intensity": null, "raman_active": true, "kinetic_energy": "F 100%", "motion": "bends AuF₄ groups"}, {"frequency_cm-1": 215, "symmetry": "B2u", "relative_intensity": null, "raman_active": false, "kinetic_energy": "F 92%", "motion": "bends AuF₄ groups"}, {"frequency_cm-1": 223, "symmetry": "A2g", "relative_intensity": null, "raman_active": false, "kinetic_energy": "F 87%", "motion": "turns AuF₄ groups"}, {"frequency_cm-1": 223, "symmetry": "B1u", "relative_intensity": null, "raman_active": false, "kinetic_energy": "F 94%", "motion": "bends AuF₄ groups"}, {"frequency_cm-1": 225, "symmetry": "B1g", "relative_intensity": null, "raman_active": true, "kinetic_energy": "F 100%", "motion": "bends AuF₄ groups"}, {"frequency_cm-1": 226, "symmetry": "A1g", "relative_intensity": null, "raman_active": true, "kinetic_energy": "F 100%", "motion": "turns AuF₄ groups"}, {"frequency_cm-1": 226, "symmetry": "A2u (∥ c)", "relative_intensity": 2, "raman_active": false, "kinetic_energy": "F 90%", "motion": "bends AuF₄ groups"}, {"frequency_cm-1": 239, "symmetry": "Eu (⊥ c)", "relative_intensity": 6, "raman_active": false, "kinetic_energy": "F 89%", "motion": "bends AuF₄ groups"}, {"frequency_cm-1": 240, "symmetry": "A1u", "relative_intensity": null, "raman_active": false, "kinetic_energy": "F 92%", "motion": "bends AuF₄ groups"}, {"frequency_cm-1": 242, "symmetry": "Eu (⊥ c)", "relative_intensity": 7, "raman_active": false, "kinetic_energy": "F 88%", "motion": "bends AuF₄ groups"}, {"frequency_cm-1": 253, "symmetry": "B2u", "relative_intensity": null, "raman_active": false, "kinetic_energy": "F 95%", "motion": "bends AuF₄ groups"}, {"frequency_cm-1": 259, "symmetry": "B1u", "relative_intensity": null, "raman_active": false, "kinetic_energy": "F 95%", "motion": "bends AuF₄ groups"}, {"frequency_cm-1": 267, "symmetry": "Eu (⊥ c)", "relative_intensity": 2, "raman_active": false, "kinetic_energy": "F 88%", "motion": "bends AuF₄ groups"}, {"frequency_cm-1": 274, "symmetry": "A2u (∥ c)", "relative_intensity": 3, "raman_active": false, "kinetic_energy": "F 95%", "motion": "bends AuF₄ groups"}, {"frequency_cm-1": 282, "symmetry": "A1u", "relative_intensity": null, "raman_active": false, "kinetic_energy": "F 97%", "motion": "bends AuF₄ groups"}, {"frequency_cm-1": 289, "symmetry": "Eu (⊥ c)", "relative_intensity": 15, "raman_active": false, "kinetic_energy": "F 87%", "motion": "bends AuF₄ groups"}, {"frequency_cm-1": 528, "symmetry": "Eg", "relative_intensity": null, "raman_active": true, "kinetic_energy": "F 100%", "motion": "stretches Au–F antisymmetrically"}, {"frequency_cm-1": 549, "symmetry": "Eg", "relative_intensity": null, "raman_active": true, "kinetic_energy": "F 100%", "motion": "stretches Au–F antisymmetrically"}, {"frequency_cm-1": 552, "symmetry": "Eu (⊥ c)", "relative_intensity": 97, "raman_active": false, "kinetic_energy": "F 82%, Au 18%", "motion": "stretches Au–F antisymmetrically"}, {"frequency_cm-1": 555, "symmetry": "B1u", "relative_intensity": null, "raman_active": false, "kinetic_energy": "F 83%, Au 17%", "motion": "stretches Au–F antisymmetrically"}, {"frequency_cm-1": 560, "symmetry": "B2u", "relative_intensity": null, "raman_active": false, "kinetic_energy": "F 84%, Au 16%", "motion": "stretches Au–F antisymmetrically"}, {"frequency_cm-1": 566, "symmetry": "A2u (∥ c)", "relative_intensity": 100, "raman_active": false, "kinetic_energy": "F 82%, Au 18%", "motion": "stretches Au–F antisymmetrically"}, {"frequency_cm-1": 567, "symmetry": "B1g", "relative_intensity": null, "raman_active": true, "kinetic_energy": "F 100%", "motion": "stretches Au–F symmetrically"}, {"frequency_cm-1": 569, "symmetry": "A2g", "relative_intensity": null, "raman_active": false, "kinetic_energy": "F 100%", "motion": "stretches Au–F symmetrically"}, {"frequency_cm-1": 570, "symmetry": "B2g", "relative_intensity": null, "raman_active": true, "kinetic_energy": "F 100%", "motion": "stretches Au–F symmetrically"}, {"frequency_cm-1": 579, "symmetry": "A1g", "relative_intensity": null, "raman_active": true, "kinetic_energy": "F 100%", "motion": "stretches Au–F symmetrically"}, {"frequency_cm-1": 582, "symmetry": "Eu (⊥ c)", "relative_intensity": 32, "raman_active": false, "kinetic_energy": "F 84%, Au 16%", "motion": "stretches Au–F antisymmetrically"}, {"frequency_cm-1": 632, "symmetry": "A1u", "relative_intensity": null, "raman_active": false, "kinetic_energy": "F 85%, Au 15%", "motion": "stretches Au–F antisymmetrically"}]}, "ground_state": {"method": "r²SCAN", "program": "dft", "energy_above_hull_meV_per_atom": 0, "magnetic_order": "none"}, "notes_on_the_results": {"notes": ["The second strongest line, at 552 cm⁻¹, is 97% as strong as the strongest, so a small error could make them change places.", "The Born charges, as means over directions and each element's atoms, are 2.94 for Hg, 2.39 for Au and −0.97 for F. A line's dipole needn't follow from the mean Born charges, since their principal values run from 1.11 to 3.32 for Au and from −1.97 to −0.41 for F.", "The remaining notes are on the crystal's structure and ground state.", "Learned potentials relaxed some other structures of this formula and put them higher, and DFT didn't calculate them, so one may still be lower."]}, "run_times": {"this_property": ["r²SCAN DFPT Γ-point phonons, permittivity and Born charges with their ground state (22 atoms, 75 k-points, further k-points of its own for the field's response): 1.8 min on 16 vCPUs (Intel Xeon)."]}}